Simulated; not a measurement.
{"formula": "ThHfFe2H6", "space_group": "R-3m", "property": "effective masses", "method": {"name": "r²SCAN without spin–orbit coupling or phonons, as the bare bands' conductivity masses, averaged over each edge's carriers at 300 K", "program": "The DFT code and BoltzTraP2 26.3.1", "known_error": "We have no test on the bands of thorium, whose masses depend strongly on the functional."}, "notes": ["A carrier's mass is the harmonic mean over directions.", "The distance to the next band is the least at one k-point, among the states within 0.1 eV of the edge.", "In reality an actinide's 5f bands are much changed by spin–orbit coupling and by correlation, which are left out, so the figures for any edge that is made of them are only a rough guide.", "Coordinates of k are in the reciprocal axes of the conventional cell.", "The remaining notes are on the crystal's structure and ground state.", "r²SCAN puts the magnetic metals Cr, Fe and Co too low in energy beside many of their compounds, so this crystal's energy above the hull may be too high."], "caution": "Some of these results are doubtful; see the notes after them.", "structure": {"cell": {"a": 4.409, "c": 16.176}, "sites": [["Th", "3a", 0, 0, 0], ["Hf", "3b", 0, 0, 0.5], ["Fe", "6c", 0, 0, 0.2126], ["H", "18h", 0.1636, 0.8364, 0.3976]], "relaxed_in": "r²SCAN", "starting_structure": "a calculated one from the Alexandria database"}, "values": {"electron_mass_mₑ": 2.2, "electron_masses_by_direction_mₑ": {"in the ab plane": 1.7, "along c": 5.1}, "electron_density_of_states_mass_mₑ": 8.8, "effective_density_of_conduction_states_at_300_K_per_cm3": 6.6e+20, "conduction_bottom_at": "near k = (0, 0.3, 1.01)", "distance_to_the_next_conduction_band_eV": 0.28, "hole_mass_mₑ": 1.7, "hole_masses_by_direction_mₑ": {"in the ab plane": 1.3, "along c": 3.1}, "hole_density_of_states_mass_mₑ": 4.3, "effective_density_of_valence_states_at_300_K_per_cm3": 2.3e+20, "valence_top_at": "zone-boundary point k = (0, 0.5, 1)", "distance_to_the_next_valence_band_eV": 0.11}, "ground_state": {"method": "r²SCAN", "program": "dft", "energy_above_hull_meV_per_atom": 58, "magnetic_order": "none"}, "notes_on_the_results": {"notes": ["HSE06 puts the conduction bottom at zone-boundary point k = (0, 0.5, 1), so the electrons' masses may differ from these.", "The remaining notes are on the crystal's structure and ground state.", "At its size, the gap in r²SCAN is typically 20 to 40% too narrow, by our tests, and can be under half the real one."]}, "run_times": {"this_property": ["r²SCAN single point with band energies (10 atoms, 245 k-points, bands at 72 k-points): 15 s on 4 vCPUs (Intel Xeon).", "r²SCAN single point with band energies, 4 runs (10 atoms, 245 k-points): from 7 s (bands at 258 k-points) to 14 s (bands at 320 k-points) on 16 vCPUs (Intel Xeon), summing to 42 s.", "BoltzTraP2, band interpolation and Boltzmann transport (10 atoms, 4 bands, 569 irreducible k-points): 10 s on 4 vCPUs (AMD EPYC).", "Together these used 13 vCPU-minutes."]}}